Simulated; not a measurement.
{"formula": "Eu3Fe5O12", "space_group": "Ia-3d", "property": "a calculation that gave no result", "of": "relaxed structure and ground state", "method": {"name": "optB88-vdW", "program": "VASP 6.6.1", "in_general": "The crystal is relaxed with density functional theory in VASP, a plane-wave PAW code, using optB88-vdW, a nonlocal van der Waals functional, with spin. DFT starts from a learned potential's guess (PET-MAD or PET-OMat) where that lies near the starting structure, and from the starting structure too where the guess goes far. A few collinear magnetic orders are tried wherever a moment survives, and the relaxation keeps the starting symmetry unless such an order lowers it. All this is at 0 K, for perfectly ordered crystals, without zero-point energy, spin–orbit coupling or a Hubbard U. VASP gives the energies, forces and stresses, and our own optimiser moves the atoms and the cell, with the stress corrected for the finite cutoff."}, "notes": ["Its times may leave out other runs that it had begun."], "structure": {"relaxed_in": null, "starting_structure": "a measured one from the Crystallography Open Database", "before_relaxation": {"space_group": "Ia-3d", "cell": {"a": 12.497}, "sites": [["Eu", "24c", 0.125, 0, 0.25], ["Fe", "16a", 0, 0, 0], ["Fe", "24d", 0.375, 0, 0.25], ["O", "96h", 0.0278, 0.0555, 0.6485]]}}, "notes_on_the_results": {"notes": ["It was stopped before it finished."]}, "run_times": {"this_calculation": ["The learned potential PET-OMat, first guess at the structure, which DFT may not use (80 atoms): 8 s on 4 vCPUs (AMD EPYC).", "VASP, optB88-vdW single point (80 atoms, 2×2×2 k-mesh, spin-polarised, light settings): 4.3 h on 32 vCPUs (Intel Xeon).", "The learned potential PET-OMat, finite-difference Hessian to precondition DFT's relaxation (80 atoms): 13 s on 4 vCPUs (AMD EPYC).", "VASP, optB88-vdW relaxation, unfinished (80 atoms, 3×3×3 k-mesh, spin-polarised): 5.0 h on 32 vCPUs (AMD EPYC).", "Together these used 297 vCPU-hours."]}}